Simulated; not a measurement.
{"material": "amorphous SiO₂/largely crystalline HfO₂ with an oxide layer of Tm, at 10.9×10¹⁴ cations/cm²", "family": "thinner and thicker dipole layers between amorphous silica and largely crystalline hafnia", "design": {"dopant": "Tm", "codopant": null, "share": 50, "cations": 12}, "added_cations_1e14_per_cm2": {"Tm": 10.88}, "method": "Learned potentials made this structure. NEP89 quenched the two films, and PET-MAD relaxed them, and then, with every mass set to 25 u, melted the middle of the stack at 5000 K, held it at 3200 K for 4.5 ps, cooled it to 1400 K in 9 ps and then to 100 K, and relaxed it. r²SCAN in our DFT code at 500 eV (PAW, Γ point, dipole correction) then relaxed it for up to 12 steps, towards 0.12 eV/Å. Atoms tagged 0 stayed where the potentials put them, and those tagged 2 moved as one body. The undoped stacks' and crystalline oxides' values were calculated beforehand in our DFT code, with the same PAW files. A threshold shift is the vacuum step of a blank, which is the same stack with a layer of HfO₂, less this stack's. The learned potential is poor for open 4f shells, so it melted Lu in place of Tm, and only the DFT relaxation tells the two apart. There Tm is trivalent, with its 4f electrons held in the core, so their levels are left out of the gap. The blank's layer has as many cations as this one. What HSE06 adds to the blank is taken from a blank with eight. No cell was tested for whether bonds still join the silica to the hafnia.", "check_against_measurements": "At this dose the method failed its check. With La, Al and Y, mean shifts from the blank were 0.37 V off, where predicting no shift gives 0.29, though the three came out in the measured order. From the stack with no layer, which wasn't the check's zero, they were 0.20 V off. The measured values were interpolated or scaled from other doses, and the other elements and quantities are unchecked at this one. No measured shift was compared for Tm.", "limits": "There is no silicon channel, gate metal or fixed charge, and the layer was put at the interface by hand. The potentials have no explicit long-range electrostatics. PET-MAD's energies favour large dipoles more than r²SCAN's do, so it probably exaggerates differences between layers. The slab's free faces can set its gap. The melt's height is fixed by an assumed volume for each oxide, which the added thickness mostly repeats.", "note": "This is one small glass. Its step scatters from glass to glass by 0.6 to 1.2 V, depending on the layer, so only the mean of many is a prediction. A state's shares are as our DFT code divides it among the atoms, and another division would give other shares.", "caution": "Some of these results are doubtful; see the notes after them.", "zero_of_the_shifts": "The blank only adds HfO₂ to HfO₂, which should shift nothing, yet its vacuum step lies 0.41 ± 0.05 V from that of the stack with no layer, for an unknown cause. So the zero of these shifts is unsure by about that much, and those from the blank were mostly more negative than the measured ones. This layer's mean shift is negative from the blank and positive from the stack with no layer, so the calculation doesn't show which way it moves a threshold.", "threshold_shift_of_all_cells_V": {"mean": -0.392, "standard_error": 0.08, "cells": 128, "mean_from_the_stack_with_no_layer": 0.018}, "r2SCAN": {"vacuum_step_hafnia_less_silica_eV": -2.042, "slab_gap_eV": 4.136, "highest_filled_state_shares": {"Si": 0.02, "O": 0.95, "Hf": 0.0, "Tm": 0.03}, "lowest_empty_state_shares": {"Si": 0.0, "O": 0.43, "Hf": 0.52, "Tm": 0.04}, "threshold_shift_V": 0.071, "largest_force_left_eV_per_angstrom": 0.982, "dopants": {"Tm": {"effective_coordination_number": 5.45, "oxygen_bond_angstrom": 2.231, "share_of_its_oxygens_on_Si": 0.53, "share_of_its_oxygens_on_Hf": 0.53}}, "Si_O_Si_bridges": 37, "oxygens_on_one_Si": 22, "O_O_bonds": 0}, "structure_from_the_learned_potentials": {"cell_angstrom": [10.5, 10.5, 30.0], "elements": "Si O Si O O Si Si O Si O O O O Si O Si O O O O Si O Si O O Si Si Si O O O O Si O O Si O O O Si O O O Si O Si O O O O O O O Si Si O O O O O O O Si Si Si O Si O O Si O O O Hf O O O Hf Hf O Hf O O O O O O O O O O Hf O O O Hf O O O Hf O O O O O Hf O O O Hf O Hf O Hf Hf O Hf O O O O O Hf Hf O Hf Hf O O O Hf O Hf Hf O O Hf O O O Hf O Hf Hf Tm O Tm O Tm Tm Tm O O O O O Tm O O O Tm Tm Tm Tm Tm O O Tm O O O O O O", "tags": "000011000110111111111010000111101010110101001101010011001110000000001100122111212212122122211111112122112221221221221211122211112212211221222111111111111111111111111111111111", "positions_angstrom": [[4.75, 7.036, 8.537], [2.42, 5.132, 5.791], [0.911, 1.338, 6.056], [9.968, 1.146, 5.287], [8.332, 0.422, 12.17], [7.254, 5.565, 9.205], [4.015, 5.354, 6.168], [6.361, 6.863, 8.747], [9.177, 10.267, 5.72], [8.409, 8.989, 10.631], [3.475, 2.833, 11.547], [8.077, 5.046, 7.889], [0.725, 5.93, 13.6], [3.864, 1.37, 10.987], [6.396, 4.442, 9.929], [1.357, 5.272, 15.001], [3.237, 4.855, 10.17], [10.081, 7.515, 9.46], [4.474, 1.173, 9.471], [1.696, 9.034, 9.482], [1.885, 4.843, 9.266], [4.184, 5.686, 7.777], [1.753, 9.582, 11.009], [8.884, 2.545, 8.001], [4.571, 6.675, 5.38], [6.017, 2.934, 6.143], [1.333, 4.062, 6.384], [9.356, 10.356, 11.096], [2.556, 8.468, 11.88], [9.762, 7.396, 12.121], [2.518, 0.482, 11.067], [9.097, 10.41, 7.36], [9.719, 6.706, 13.568], [2.568, 8.235, 5.4], [0.284, 9.814, 11.642], [8.727, 3.839, 7.028], [4.936, 0.82, 12.13], [6.933, 0.838, 9.665], [7.56, 3.459, 5.939], [9.072, 7.481, 10.677], [10.188, 4.301, 6.391], [2.027, 3.902, 14.434], [1.618, 2.688, 5.55], [0.97, 7.788, 8.752], [1.755, 6.395, 8.759], [1.981, 10.4, 15.849], [4.386, 8.223, 7.476], [3.944, 2.337, 19.088], [6.209, 0.022, 7.395], [9.758, 0.736, 9.794], [0.701, 8.116, 7.218], [10.209, 9.089, 5.199], [0.816, 4.486, 10.442], [3.98, 7.671, 11.618], [6.171, 10.5, 5.765], [0.667, 1.459, 7.655], [8.116, 6.239, 10.425], [5.146, 8.611, 12.23], [4.21, 7.449, 10.009], [5.818, 1.536, 5.304], [7.659, 10.104, 5.19], [1.819, 3.884, 7.906], [4.148, 8.184, 5.854], [5.887, 1.155, 8.505], [1.2, 8.951, 5.914], [4.926, 4.071, 5.751], [9.696, 1.158, 8.246], [5.078, 9.391, 5.264], [8.55, 5.636, 13.718], [5.811, 4.334, 14.779], [1.77, 10.483, 5.925], [5.759, 2.565, 7.714], [4.031, 5.623, 19.031], [4.352, 2.353, 24.386], [0.352, 9.357, 22.798], [6.732, 4.043, 21.11], [4.175, 0.582, 20.904], [5.333, 9.371, 20.67], [7.018, 7.603, 23.283], [1.472, 0.596, 21.085], [4.355, 5.852, 24.385], [3.209, 0.604, 24.808], [6.762, 0.597, 21.036], [5.651, 7.602, 24.756], [2.281, 3.873, 17.399], [0.354, 5.855, 22.797], [5.602, 9.356, 22.799], [1.36, 5.649, 19.09], [0.399, 4.103, 24.752], [8.128, 2.353, 22.994], [8.13, 5.853, 22.992], [2.793, 4.011, 19.502], [4.219, 7.632, 20.735], [0.451, 10.027, 16.041], [4.24, 4.057, 20.989], [5.269, 5.873, 20.776], [2.975, 9.131, 15.4], [1.32, 2.428, 19.215], [8.458, 4.103, 24.805], [0.119, 5.862, 20.701], [5.6, 2.354, 22.799], [3.21, 7.604, 24.807], [4.12, 9.593, 18.87], [1.475, 7.56, 21.068], [0.349, 2.352, 22.795], [9.604, 2.352, 24.382], [3.208, 4.104, 24.81], [6.693, 9.325, 19.115], [5.65, 4.102, 24.755], [9.606, 9.352, 24.386], [6.752, 7.649, 21.122], [9.603, 5.852, 24.383], [0.402, 0.604, 24.755], [7.94, 4.096, 19.471], [1.767, 4.103, 23.282], [2.88, 9.354, 22.995], [2.711, 0.607, 19.318], [5.602, 5.853, 22.798], [1.515, 9.369, 19.116], [9.245, 9.305, 18.815], [1.518, 4.116, 21.165], [8.46, 0.605, 24.81], [4.354, 9.354, 24.384], [7.017, 0.603, 23.284], [9.468, 7.602, 20.742], [0.175, 9.31, 20.592], [8.001, 7.579, 19.317], [9.211, 2.518, 18.888], [2.877, 2.354, 22.997], [2.881, 5.852, 22.996], [5.318, 2.288, 20.673], [5.65, 0.605, 24.757], [1.767, 0.603, 23.28], [4.163, 7.435, 15.234], [7.828, 7.468, 17.229], [8.129, 9.354, 23.002], [1.769, 7.603, 23.281], [4.541, 7.52, 17.157], [8.46, 7.6, 24.809], [0.401, 7.605, 24.754], [7.016, 4.103, 23.281], [9.476, 4.08, 20.917], [7.998, 0.555, 19.272], [0.035, 2.318, 20.726], [4.408, 0.009, 14.099], [9.454, 0.562, 20.696], [5.518, 5.589, 17.476], [7.643, 0.333, 17.128], [0.266, 4.14, 17.876], [4.953, 4.456, 11.354], [6.719, 2.354, 16.692], [3.827, 6.223, 12.378], [7.436, 4.358, 17.465], [6.635, 5.92, 19.291], [9.255, 5.684, 19.002], [2.495, 0.94, 14.664], [2.068, 4.513, 12.097], [5.537, 8.945, 15.073], [6.65, 2.26, 19.03], [2.532, 6.266, 15.516], [2.806, 7.6, 19.162], [9.138, 9.156, 16.491], [8.34, 5.725, 15.779], [6.568, 10.151, 11.314], [5.559, 9.651, 17.12], [5.107, 1.046, 15.917], [4.98, 3.792, 16.179], [3.152, 2.616, 15.961], [2.52, 0.739, 17.183], [9.502, 7.629, 14.92], [5.118, 3.984, 13.427], [7.257, 3.669, 15.053], [0.029, 5.064, 15.997], [5.818, 5.954, 15.25]]}, "structure_after_r2SCAN": {"cell_angstrom": [10.5, 10.5, 30.0], "elements": "Si O Si O O Si Si O Si O O O O Si O Si O O O O Si O Si O O Si Si Si O O O O Si O O Si O O O Si O O O Si O Si O O O O O O O Si Si O O O O O O O Si Si Si O Si O O Si O O O Hf O O O Hf Hf O Hf O O O O O O O O O O Hf O O O Hf O O O Hf O O O O O Hf O O O Hf O Hf O Hf Hf O Hf O O O O O Hf Hf O Hf Hf O O O Hf O Hf Hf O O Hf O O O Hf O Hf Hf Tm O Tm O Tm Tm Tm O O O O O Tm O O O Tm Tm Tm Tm Tm O O Tm O O O O O O", "tags": "000011000110111111111010000111101010110101001101010011001110000000001100122111212212122122211111112122112221221221221211122211112212211221222111111111111111111111111111111111", "positions_angstrom": [[4.75, 7.036, 8.537], [2.42, 5.132, 5.791], [0.911, 1.338, 6.056], [9.968, 1.146, 5.287], [8.608, 0.568, 12.139], [7.23, 5.55, 9.201], [4.015, 5.354, 6.168], [6.361, 6.863, 8.747], [9.177, 10.267, 5.72], [8.546, 8.931, 10.882], [3.448, 2.674, 11.182], [8.077, 5.046, 7.889], [1.243, 5.411, 13.177], [3.96, 1.202, 10.925], [6.26, 4.5, 9.907], [1.75, 4.614, 14.585], [2.717, 4.819, 10.467], [9.979, 7.683, 9.298], [4.548, 0.882, 9.434], [1.816, 8.876, 9.584], [1.598, 4.797, 9.266], [4.184, 5.686, 7.777], [1.904, 9.42, 11.1], [8.884, 2.545, 8.001], [4.571, 6.675, 5.38], [6.017, 2.934, 6.143], [1.333, 4.062, 6.384], [9.571, 10.292, 11.143], [2.836, 8.404, 11.983], [10.145, 7.057, 11.841], [2.615, 0.342, 11.09], [9.097, 10.41, 7.36], [10.194, 6.077, 13.111], [2.568, 8.235, 5.4], [0.45, 9.692, 11.742], [8.727, 3.839, 7.028], [5.044, 0.813, 12.082], [7.077, 1.039, 9.563], [7.56, 3.459, 5.939], [9.152, 7.409, 10.616], [10.188, 4.301, 6.391], [2.202, 3.176, 13.994], [1.618, 2.688, 5.55], [0.97, 7.788, 8.752], [1.602, 6.326, 8.753], [2.289, 9.649, 15.405], [4.386, 8.223, 7.476], [4.347, 1.513, 18.538], [6.209, 0.022, 7.395], [9.903, 0.611, 9.776], [0.701, 8.116, 7.218], [10.209, 9.089, 5.199], [0.381, 4.252, 10.146], [4.249, 7.671, 11.553], [6.171, 10.5, 5.765], [0.667, 1.459, 7.655], [8.137, 6.213, 10.398], [5.417, 8.752, 11.762], [4.128, 7.145, 10.019], [5.818, 1.536, 5.304], [7.659, 10.104, 5.19], [1.819, 3.884, 7.906], [4.148, 8.184, 5.854], [5.887, 1.155, 8.505], [1.2, 8.951, 5.914], [4.926, 4.071, 5.751], [9.696, 1.158, 8.246], [5.078, 9.391, 5.264], [9.272, 4.778, 13.096], [6.076, 3.675, 14.31], [1.77, 10.483, 5.925], [5.759, 2.565, 7.714], [4.487, 4.784, 18.44], [4.784, 1.501, 23.811], [0.784, 8.504, 22.222], [7.166, 3.159, 20.555], [4.6, -0.238, 20.371], [5.74, 8.552, 20.106], [7.45, 6.751, 22.708], [1.892, -0.251, 20.526], [4.786, 4.999, 23.81], [3.641, -0.249, 24.233], [7.192, -0.219, 20.463], [6.083, 6.749, 24.18], [2.618, 3.072, 16.848], [0.786, 5.003, 22.222], [6.034, 8.503, 22.224], [1.789, 4.834, 18.521], [0.831, 3.25, 24.177], [8.56, 1.501, 22.419], [8.562, 5.001, 22.417], [3.207, 3.199, 18.922], [4.655, 6.804, 20.1], [0.762, 9.246, 15.558], [4.656, 3.234, 20.426], [5.668, 5.03, 20.212], [3.323, 8.402, 15.004], [1.736, 1.608, 18.677], [8.89, 3.251, 24.23], [0.574, 5.055, 20.138], [6.031, 1.502, 22.224], [3.642, 6.752, 24.232], [4.53, 8.822, 18.323], [1.906, 6.722, 20.512], [0.781, 1.5, 22.22], [10.035, 1.5, 23.807], [3.639, 3.252, 24.235], [7.102, 8.497, 18.566], [6.081, 3.25, 24.18], [10.038, 8.5, 23.811], [7.173, 6.808, 20.558], [10.035, 5.0, 23.808], [0.834, -0.248, 24.179], [8.38, 3.25, 18.923], [2.199, 3.251, 22.706], [3.312, 8.502, 22.42], [3.112, -0.199, 18.782], [6.034, 5.0, 22.223], [1.943, 8.527, 18.542], [9.65, 8.438, 18.258], [1.956, 3.296, 20.599], [8.892, -0.247, 24.235], [4.786, 8.501, 23.809], [7.449, -0.249, 22.709], [9.892, 6.782, 20.223], [0.618, 8.451, 20.023], [8.42, 6.728, 18.812], [9.612, 1.614, 18.37], [3.309, 1.502, 22.422], [3.313, 5.0, 22.42], [5.733, 1.47, 20.098], [6.082, -0.247, 24.182], [2.198, -0.25, 22.705], [4.519, 6.701, 14.674], [8.085, 6.576, 16.731], [8.561, 8.501, 22.426], [2.2, 6.751, 22.706], [4.948, 6.782, 16.688], [8.892, 6.748, 24.234], [0.833, 6.752, 24.178], [7.448, 3.251, 22.706], [9.921, 3.235, 20.32], [8.413, -0.253, 18.73], [0.452, 1.456, 20.16], [4.651, -0.68, 13.687], [9.88, -0.311, 20.134], [6.054, 4.962, 16.949], [8.015, -0.472, 16.576], [0.608, 3.35, 17.331], [4.701, 4.499, 11.244], [7.14, 1.591, 16.095], [4.44, 6.401, 12.541], [8.061, 3.508, 16.852], [7.099, 5.024, 18.796], [9.678, 4.898, 18.496], [2.73, 0.214, 14.219], [1.514, 3.514, 11.798], [5.853, 8.22, 14.557], [7.052, 1.454, 18.433], [2.948, 5.506, 15.187], [3.299, 6.778, 18.454], [9.458, 8.356, 16.037], [8.692, 4.9, 15.144], [6.816, 10.399, 11.216], [5.929, 8.867, 16.613], [5.446, 0.347, 15.434], [5.393, 3.119, 15.757], [3.536, 1.905, 15.431], [2.855, -0.004, 16.699], [9.774, 6.846, 14.489], [5.08, 3.562, 13.112], [7.501, 2.937, 14.367], [0.402, 4.429, 15.53], [6.299, 5.276, 14.744]]}, "notes_on_the_results": {"known_limit": "Where our DFT code holds a lanthanide's 4f shell in the core, it uses pslibrary's PAW files with an added f projector. That projector was set by agreement with VASP, so a repeat in VASP isn't wholly independent. "}, "run_times": ["melt and quench of 2 cells with the learned potential PET-MAD, 64 runs (174 atoms): 3,238 to 5,021 s each on 4 vCPUs (AMD EPYC).", "r²SCAN relaxation in our DFT code, 128 runs (174 atoms): 156 to 1,093 s each on 16 vCPUs (AMD EPYC, Intel Xeon).", "HSE06 single point in our DFT code, 4 runs (174 atoms): 609 to 1,750 s each on 16 vCPUs (AMD EPYC, Intel Xeon)."]}